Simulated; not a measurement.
{"formula": "BaRhIrO6", "space_group": "P312", "property": "phonon spectrum", "method": {"name": "harmonic phonons by finite displacements in r²SCAN", "program": "The DFT code for the forces and phonopy 4.13 for the interpolation, with our own scripts for the force constants and sums", "known_error": "In our tests on crystals that r²SCAN makes metals without moments, the entropy at 298 K was typically 2% from the measured one and at worst 13% too low (13 crystals), the highest optical frequency at Γ, without any longitudinal shift, typically 4% and at worst 14% (14), and the zone's boundary wasn't tested."}, "notes": ["The force constants are from frozen waves at 4 distinct wavevectors, on a superlattice that is at least 10 Å across. The softest waves were calculated again with more k-points.", "The electrons are smeared by 0.15 eV, which weakens any anomaly that comes from the Fermi surface.", "The sums over the modes are given whether or not the crystal survives to each temperature, and leave out anharmonicity, thermal expansion and the electrons' part.", "The k-points can move a metal's low modes far: in our tests a denser mesh raised one by half in one metal, and made a large imaginary one real in another.", "An instability that the Fermi surface causes between the calculated wavevectors could be missed, as could a weak one to a uniform strain.", "The Debye temperature is that of a Debye spectrum with the same mean frequency, and can lie far from the usual one, which rests on the sound waves.", "Wavevectors q are in the reciprocal axes of the conventional cell.", "The values leave out spin–orbit coupling."], "caution": "Some of these results are doubtful; see the notes after them.", "structure": {"cell": {"a": 5.274, "c": 5.566}, "sites": [["Ba", "1a", 0, 0, 0], ["Rh", "1d", "1/3", "2/3", 0.5], ["Ir", "1f", "2/3", "1/3", 0.5], ["O", "6l", 0.3977, 0.0048, 0.6935]], "relaxed_in": "r²SCAN", "starting_structure": "a calculated one from the Alexandria database"}, "values": {"has_imaginary_modes": false, "highest_frequency_cm-1": 694, "optical_frequencies_at_gamma_cm-1": [85, 85, 94, 208, 216, 227, 227, 281, 281, 286, 299, 299, 458, 458, 492, 492, 557, 568, 568, 588, 600, 609, 609, 694], "frequencies_at_zone_boundary_cm-1": {"L": [18, 68, 73, 92, 99, 112, 159, 182, 230, 233, 234, 240, 265, 336, 356, 451, 488, 490, 538, 557, 578, 588, 590, 591, 621, 624, 646], "M": [43, 57, 77, 84, 93, 109, 158, 188, 227, 234, 241, 246, 264, 335, 354, 448, 476, 501, 507, 547, 572, 587, 591, 598, 612, 637, 661], "A": [48, 48, 72, 72, 73, 104, 211, 220, 220, 231, 272, 287, 287, 300, 300, 474, 474, 497, 497, 562, 562, 563, 596, 604, 604, 647, 652]}, "dispersion_cm-1": {"(ζ, 0, 0)": {"ζ = 0": [0, 0, 0, 85, 85, 94, 208, 216, 227, 227, 281, 281, 286, 299, 299, 458, 458, 492, 492, 557, 568, 568, 588, 600, 609, 609, 694], "ζ = 1/4": [17, 48, 74, 80, 93, 112, 165, 205, 220, 233, 261, 271, 276, 316, 323, 474, 475, 488, 491, 552, 568, 576, 589, 601, 611, 624, 680], "ζ = 1/2": [43, 57, 77, 84, 93, 109, 158, 188, 227, 234, 241, 246, 264, 335, 354, 448, 476, 501, 507, 547, 572, 587, 591, 598, 612, 637, 661]}, "(ζ, ζ, 0)": {"ζ = 0": [0, 0, 0, 85, 85, 94, 208, 216, 227, 227, 281, 281, 286, 299, 299, 458, 458, 492, 492, 557, 568, 568, 588, 600, 609, 609, 694], "ζ = 1/3*": [47, 59, 82, 86, 94, 96, 173, 192, 202, 236, 236, 271, 277, 304, 361, 424, 499, 503, 515, 544, 566, 588, 597, 602, 622, 628, 655], "ζ = 1/2": [43, 57, 77, 84, 93, 109, 158, 188, 227, 234, 241, 246, 264, 335, 354, 448, 476, 501, 507, 547, 572, 587, 591, 598, 612, 637, 661]}, "(0, 0, ζ)": {"ζ = 0": [0, 0, 0, 85, 85, 94, 208, 216, 227, 227, 281, 281, 286, 299, 299, 458, 458, 492, 492, 557, 568, 568, 588, 600, 609, 609, 694], "ζ = 1/4*": [29, 32, 52, 80, 80, 100, 210, 222, 223, 225, 280, 282, 286, 297, 302, 465, 467, 492, 497, 561, 564, 566, 593, 607, 607, 611, 683], "ζ = 1/2": [48, 48, 72, 72, 73, 104, 211, 220, 220, 231, 272, 287, 287, 300, 300, 474, 474, 497, 497, 562, 562, 563, 596, 604, 604, 647, 652]}}, "density_of_states": {"bin_width_cm-1": 40, "percent_of_modes": [2, 10, 9, 3, 4, 10, 9, 3, 5, 0, 1, 4, 9, 4, 13, 10, 3, 0]}, "mean_frequency_cm-1": 350, "mean_frequency_by_element_cm-1": {"Ba": 82, "Rh": 256, "Ir": 193, "O": 436}, "debye_temperature_of_the_mean_frequency_K": 672, "widest_gap_cm-1": 58, "branch_groups": [{"branches": 13, "range_cm-1": [0, 289], "kinetic_energy_percent": {"O": 43, "Ba": 23, "Ir": 19, "Rh": 15}}, {"branches": 2, "range_cm-1": [297, 366], "kinetic_energy_percent": {"O": 60, "Rh": 26, "Ir": 14}}, {"branches": 12, "range_cm-1": [424, 694], "kinetic_energy_percent": {"O": 94}}], "zero_point_energy_meV_per_atom": 65.1, "vibrational_free_energy_meV_per_atom": {"50 K": 65, "100 K": 62, "200 K": 50, "298 K": 31, "600 K": -63, "1000 K": -244}, "vibrational_entropy_J_per_K_mol_atoms": {"50 K": 2.9, "100 K": 7.2, "200 K": 15.2, "298 K": 22.1, "600 K": 37.0, "1000 K": 49.2}, "isochoric_heat_capacity_J_per_K_mol_atoms": {"50 K": 4.3, "100 K": 8.5, "200 K": 15.1, "298 K": 19.0, "600 K": 23.1, "1000 K": 24.3}, "isochoric_specific_heat_at_298_K_J_per_g_K": 0.324, "mean_on_site_force_constant_N_per_m": {"Ba": 63, "Rh": 544, "Ir": 712, "O": 209}, "rms_displacement_along_one_axis_at_298_K_Å": null, "rms_displacement_along_one_axis_at_0_K_Å": null, "rms_displacement_by_axis_at_298_K_Å": null}, "ground_state": {"method": "r²SCAN", "program": "dft", "energy_above_hull_meV_per_atom": 36, "magnetic_order": "none"}, "notes_on_the_results": {"notes": ["No mode is imaginary at the wavevectors that were calculated. Between them the interpolation dips to 20i cm⁻¹ in a few modes, which is probably its own error. Calculated directly at q = (1/4, 0, 0), where it gave 20i, the lowest mode is 17 cm⁻¹.", "The zone's boundary is listed only where a wave doubles the cell. The softest mode there has 36% of its kinetic energy on Ba, 29% on Ir, 20% on O and 15% on Rh, and moves the atoms mostly perpendicular to c. O moves furthest.", "The displacements are unsettled and may be far off, and the sums at 50 to 200 K are less sure than the rest, since they rest on the longest waves, which the interpolation makes too soft.", "It's calculated as a metal, without LO–TO splitting, so if the real crystal has a gap, the top of each band of modes may be too low.", "The dispersion's lines are in the reciprocal axes of the conventional cell, and run from Γ up to the wave that doubles the primitive cell. A point with * is interpolated, which is least sure for the lowest branches, and can make a real mode imaginary. Here the interpolation may well make the lowest modes too soft.", "The remaining notes are on the crystal's structure and ground state.", "Spin–orbit coupling takes the ground state's density of states at the Fermi level from 0.31 to 0.42 per eV per atom."]}, "run_times": {"this_property": ["r²SCAN single point, 3 runs (9 atoms): from 19 s (8×8×8 k-mesh) to 36 s (1,200 k-points) on 4 vCPUs (AMD EPYC), summing to 84 s.", "r²SCAN single point, 75 runs: from 13 s (9 atoms, 8×8×8 k-mesh) to 68 s (18 atoms, 600 k-points) on 16 vCPUs (AMD EPYC), summing to 44 min.", "phonopy, phonon spectrum and thermal properties from given force constants (9 atoms): 3 s on 4 vCPUs (AMD EPYC).", "phonopy, phonon density of states from given force constants (9 atoms): 3 s on 4 vCPUs (AMD EPYC).", "phonopy, phonon dispersion from given force constants (9 atoms): 2 s on 4 vCPUs (AMD EPYC).", "Together these used 12 vCPU-hours."]}}